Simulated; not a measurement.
{"formula": "Li2BaAl2Ge2", "space_group": "R-3m", "property": "plasma frequency and Fermi velocity", "method": {"name": "r²SCAN", "program": "The DFT code and BoltzTraP2 26.3.1", "known_error": "In our tests on 28 metals, its plasma frequencies missed the measured ones by 13% in the median and were mostly too high, most of all in the magnets Fe and FeSn, at 1.7 and 2.6 times the measured."}, "notes": ["BoltzTraP2 interpolated the bands from 144 irreducible k-points. The sums over the Fermi surface are at 300 K, without spin–orbit coupling. The plasma frequency is Drude's, unscreened. All electrons are taken to have one mean free path λ, which isn't calculated. Correlations that make electrons heavier are left out."], "structure": {"cell": {"a": 4.352, "c": 26.627}, "sites": [["Li", "6c", 0, 0, 0.1489], ["Ba", "3a", 0, 0, 0], ["Al", "6c", 0, 0, 0.4474], ["Ge", "6c", 0, 0, 0.2491]], "relaxed_in": "r²SCAN", "starting_structure": "a calculated one from the Alexandria database"}, "values": {"plasma_frequency_eV": 2.05, "rms_fermi_velocity_1e5_m_per_s": 4.86, "resistivity_times_mean_free_path_1e-16_ohm_m2": 60.3, "lowest_plasma_frequency_eV": 1.68, "highest_plasma_frequency_eV": 2.22, "resistivity_times_mean_free_path_along_best_axis_1e-16_ohm_m2": 49.6, "resistivity_times_mean_free_path_along_worst_axis_1e-16_ohm_m2": 107}, "ground_state": {"method": "r²SCAN", "program": "dft", "energy_above_hull_meV_per_atom": 0, "magnetic_order": "none"}, "notes_on_the_results": {"notes": ["The plasma frequency is 2.22 eV in the ab plane and 1.68 along c, with a root mean square of 2.05. On their own k-mesh, these sums have 0.14 states per eV and atom at the Fermi level.", "The resistivity times λ is 49.6 × 10⁻¹⁶ Ω m² in the ab plane and 107 along c, with a harmonic mean of 60.3."]}, "run_times": {"this_property": ["r²SCAN single point with band energies, 2 runs (7 atoms, 392 k-points): 12 s (bands at 66 k-points) and 26 s (bands at 144 k-points) on 4 vCPUs (Intel Xeon).", "r²SCAN single point with band energies (7 atoms, 392 k-points, bands at 320 k-points): 12 s on 16 vCPUs (Intel Xeon).", "BoltzTraP2, band interpolation and Boltzmann transport, 2 runs (7 atoms, 2 bands): 6 s (66 irreducible k-points) and 6 s (144 irreducible k-points) on 4 vCPUs (AMD EPYC).", "Together these used 6.5 vCPU-minutes."]}}